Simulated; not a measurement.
{"formula": "CaMn3Cl8", "space_group": "R-3m", "property": "one free layer's structure and bands, and the energy to peel it off the crystal", "method": {"name": "r²SCAN+U+rVV10 (U = 1.7 eV on Mn), with HSE06 for the gap that is marked so", "program": "dft", "known_error": "Layers with moments or a Hubbard U are all but untested against measurement, and in our tests of r²SCAN+rVV10 on others its exfoliation energies lay within the wide scatter of measurements for three crystals and 35% under the one measurement for a fourth, the gaps of 11 monolayers were on average a fifth narrower than tunnelling spectra give on a substrate (which itself narrows them), and the ionisation energies of three dichalcogenides were within 0.15 eV of the usual values on a substrate, so that with the narrow gaps their affinities came out 0.4 to 0.6 eV too large, while wide-gap BN's ionisation energy was 1.5 eV too small. Those tests were all without HSE06."}, "notes": ["The layer's gap and levels depend on the Hubbard U, and on the program: in our tests on three such layers, two programs' gaps differed by 0.03 to 0.5 eV.", "The layer's values leave out spin–orbit coupling.", "The free layer keeps the order of spins that it has within the crystal, though the crystal as a whole is antiferromagnetic, and no other was tried.", "The shortest contact between the crystal's layers is Cl–Cl.", "The layer was relaxed with about 14 Å of vacuum between its images, keeping its symmetry, and wasn't tested for distortions or unstable vibrations. Its cell is converged to about 0.3% by its stress, with any steps made between relaxations in fixed cells.", "The space group and the ground state are the bulk crystal's, as are the sizes of the errors in the later notes, though their warnings about the method hold for the layer too.", "The remaining notes are on the crystal's structure and ground state.", "In our tests on five chlorides and bromides, the gap in r²SCAN with a U was up to 1.5 eV too narrow.", "r²SCAN+U+rVV10 can choose the wrong magnetic order, or give one to a crystal that really has none."], "caution": "Some of these results are doubtful; see the notes after them.", "values": {"exfoliation_energy_meV_per_Å2": 11.6, "exfoliation_energy_meV_per_atom": 48, "layer_band_gap_eV": 4.15, "layer_gap_is_direct": true, "layer_least_direct_gap_within_one_spin_eV": 4.95, "layer_valence_top_at": "Γ", "layer_conduction_bottom_at": "Γ", "layer_band_gap_hse06_eV": 4.93, "layer_ionisation_energy_eV": 7.44, "layer_electron_affinity_eV": 3.29, "layer_magnetic_order": "ferromagnetic", "layer_net_moment_μB_per_formula_unit": 15.0, "layer_thickness_between_outermost_nuclei_Å": 2.83, "layer_strain_when_freed_percent": -0.2, "layer_spacing_in_the_crystal_Å": 5.8, "shortest_contact_between_layers_Å": 3.64}, "structure": {"free_layer": {"layer_group_in_its_standard_setting": "p-3m1", "cell": {"a": 7.551, "b": 7.551, "gamma": 120.0}, "columns": ["element", "x", "y", "height_Å", "moment_within_its_sphere_μB"], "atoms": [["Ca", 0.0, 0.0, 0.0, 0.0], ["Mn", 0.0, 0.5, 0.0, 4.51], ["Mn", 0.5, 0.0, 0.0, 4.51], ["Mn", 0.5, 0.5, 0.0, 4.51], ["Cl", 0.3511, 0.1755, -1.415, 0.05], ["Cl", 0.8245, 0.1755, -1.415, 0.05], ["Cl", 0.8245, 0.6489, -1.415, 0.05], ["Cl", 0.3333, 0.6667, -1.377, 0.07], ["Cl", 0.6667, 0.3333, 1.377, 0.07], ["Cl", 0.1755, 0.3511, 1.415, 0.05], ["Cl", 0.1755, 0.8245, 1.415, 0.05], ["Cl", 0.6489, 0.8245, 1.415, 0.05]], "relaxed_in": "r²SCAN+U+rVV10 (U = 1.7 eV on Mn)"}, "bulk_crystal": {"cell": {"a": 7.57, "c": 17.396}, "sites": [["Ca", "3a", 0, 0, 0], ["Mn", "9e", 0.5, 0, 0], ["Cl", "6c", 0, 0, 0.2538], ["Cl", "18h", 0.1576, 0.8424, 0.5862]], "relaxed_in": "r²SCAN+U+rVV10 (U = 1.7 eV on Mn)", "starting_structure": "a calculated one from the Alexandria database"}}, "ground_state": {"method": "r²SCAN+U+rVV10", "program": "dft", "energy_above_hull_meV_per_atom": 20, "magnetic_order": "antiferromagnetic", "kind_of_order_is_decided_in_this_method": false}, "notes_on_the_results": {"notes": ["The edges of the layer's gap belong to opposite spins.", "Where the edges lie is less sure than the gap, since other valleys may come close.", "In HSE06, by the DFT code, at the same positions and without spin–orbit coupling, the layer's gap is 4.93 eV. The crystal's gap in HSE06 is 4.92 eV.", "The remaining notes are on the crystal's structure and ground state.", "The crystal's relaxation began in space group C2/m with 12 atoms in the primitive cell, and ended within 0.03 Å of the higher symmetry of space group R-3m.", "The magnetic order is undecided, since the lowest states are too close to rank with confidence.", "The gap depends on the order: in r²SCAN+U+rVV10 and on the same k-points, another state, with a net moment of 15.0 μB per formula unit, has a gap that is 0.19 eV narrower."]}, "run_times": {"this_property": ["r²SCAN+U+rVV10 single point, 6 runs (24 atoms, 3×3×3 k-mesh, spin-polarised): 8 to 39 s each on 16 vCPUs, summing to 1.9 min.", "r²SCAN+U+rVV10 single point, 2 runs (12 atoms, 9 k-points, spin-polarised, cell with vacuum): 16 to 17 s each on 4 vCPUs (AMD EPYC).", "r²SCAN+U+rVV10 relaxation in a fixed cell, 3 runs (12 atoms, 9 k-points, spin-polarised, cell with vacuum): from 9 s (4 steps) to 9 s (3 steps) on 16 vCPUs (AMD EPYC), summing to 27 s.", "r²SCAN+U+rVV10 single point with band energies, 2 runs (12 atoms, 9 k-points, spin-polarised, cell with vacuum): 10 s (bands at 6 k-points) and 13 s (bands at 14 k-points) on 16 vCPUs (AMD EPYC).", "HSE06 single point with band energies (12 atoms, 9 k-points, bands at 1 k-point, spin-polarised, cell with vacuum): 30 s on 16 vCPUs (AMD EPYC).", "HSE06 single point (24 atoms, 16 k-points, spin-polarised): 25 s on 16 vCPUs (AMD EPYC).", "Together these used 60 vCPU-minutes."]}}